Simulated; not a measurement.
{"formula": "BiMn2O5", "space_group": "Pbam", "property": "the elastic constants, and the bulk, shear and Young's moduli", "method": {"name": "small strains, starting from the crystal as relaxed in PBE+U (U = 3.9 eV on Mn)", "program": "our DFT code", "run_in": "PBE+U", "as_run": ["Our DFT code strained the relaxed crystal, in PBE+U."], "by_quantity": ["bulk modulus: PBE+U, Hill's mean"], "in_general": "The cell is strained slightly along each independent direction, its atoms are relaxed, and the elastic constants are read from the stresses, in the ground state's own method and magnetic order. The moduli are Hill's means for a dense polycrystal at 0 K. They say how a perfect crystal gives at first, and nothing of when it yields or breaks. Our DFT code, VASP or ABINIT gives the forces and stresses, and our own scripts fit the constants to them. Outside our DFT code they also relax the atoms, and they correct VASP's stress for its cutoff."}, "notes": ["Our DFT code strained the relaxed crystal, in PBE+U."], "values": {"bulk_modulus_in_GPa": 123, "shear_modulus_in_GPa": 62, "Young's_modulus_in_GPa": 158}, "structure": {"cell": {"a": 7.692, "b": 8.638, "c": 5.868}, "sites": [["Bi", "4g", 0.1581, 0.3359, 0], ["Mn", "4e", 0, 0, 0.2588], ["Mn", "4h", 0.0938, 0.6512, 0.5], ["O", "4f", 0, 0.5, 0.285], ["O", "4g", 0.1533, 0.0574, 0], ["O", "4h", 0.1431, 0.0739, 0.5], ["O", "8i", 0.1138, 0.7996, 0.251]], "relaxed_in": "PBE+U (U = 3.9 eV on Mn)", "starting_structure": "a measured one from the Crystallography Open Database"}, "notes_on_the_results": {"notes": ["Elastic constants in GPa (atoms relaxed under strains of about 1%, x along a and y in the plane of a and b): C₁₁ = 134, C₁₂ = 91.9, C₁₃ = 73.7, C₂₂ = 259, C₂₃ = 103, C₃₃ = 242, C₄₄ = 67.1, C₅₅ = 67.0, C₆₆ = 60.7.", "A polycrystal, by Hill's mean: bulk modulus 123 GPa, shear modulus 61.7 GPa, Young's modulus 158 GPa, Poisson's ratio 0.28."]}, "run_times": {"this_calculation": ["Our DFT code, PBE+U relaxation in a fixed cell for the elastic constants, 7 runs (32 atoms, 490 k-points, spin-polarised): from 3.3 min (2 steps) to 88 min (7 steps) on 16 vCPUs, summing to 3.7 h."]}}